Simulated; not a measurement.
{"formula": "V3CP", "space_group": "Cmcm", "property": "Raman spectrum", "method": {"name": "harmonic modes at Γ, from force constants by perturbation theory in r²SCAN", "program": "The DFT code, with our own scripts for the modes and their symmetries", "known_error": "In our tests on 8 metals, half of 23 measured Raman lines were met within 2.1%, but three were 13 to 15% off."}, "notes": ["The lines' areas aren't calculated.", "The k-points can move a metal's low modes far: in our tests a denser mesh raised one by half in one metal, and made a large imaginary one real in another."], "caution": "Some of these results are doubtful; see the notes after them.", "values": {"lines_allowed_by_symmetry": 12, "strongest_line_cm-1": null, "strongest_line_percent_of_area": null, "strongest_line_efficiency_1e-9_per_cm_per_sr": null, "total_efficiency_1e-9_per_cm_per_sr": null, "lines": [{"frequency_cm-1": 177, "symmetry": "Ag", "kinetic_energy_and_motion": "V 84%, P 16%"}, {"frequency_cm-1": 206, "symmetry": "B1g", "kinetic_energy_and_motion": "V 84%, P 16%"}, {"frequency_cm-1": 216, "symmetry": "B3g", "kinetic_energy_and_motion": "V 99%"}, {"frequency_cm-1": 223, "symmetry": "B1g", "kinetic_energy_and_motion": "V 98%"}, {"frequency_cm-1": 234, "symmetry": "Ag", "kinetic_energy_and_motion": "V 96%"}, {"frequency_cm-1": 247, "symmetry": "B2g", "kinetic_energy_and_motion": "V 100%"}, {"frequency_cm-1": 254, "symmetry": "B3g", "kinetic_energy_and_motion": "V 72%, P 28%"}, {"frequency_cm-1": 316, "symmetry": "Ag", "kinetic_energy_and_motion": "V 87%"}, {"frequency_cm-1": 345, "symmetry": "B3g", "kinetic_energy_and_motion": "V 63%, P 37%"}, {"frequency_cm-1": 379, "symmetry": "Ag", "kinetic_energy_and_motion": "P 67%, V 33%"}, {"frequency_cm-1": 392, "symmetry": "B1g", "kinetic_energy_and_motion": "P 81%, V 19%"}, {"frequency_cm-1": 403, "symmetry": "B3g", "kinetic_energy_and_motion": "V 66%, P 34%"}], "optical_modes_by_where_symmetry_allows_them": {"Raman": "4Ag + 3B1g + B2g + 4B3g", "infrared": "5B1u + 5B2u + 3B3u", "neither Raman nor infrared": "2Au"}}, "structure": {"cell": {"a": 3.108, "b": 9.623, "c": 7.479}, "sites": [["V", "4c", 0, 0.0641, 0.25], ["V", "8f", 0, 0.3648, 0.0551], ["C", "4a", 0, 0, 0], ["P", "4c", 0, 0.746, 0.25]], "relaxed_in": "r²SCAN", "starting_structure": "a calculated one from the Materials Project"}, "ground_state": {"method": "r²SCAN", "program": "dft", "energy_above_hull_meV_per_atom": 11, "magnetic_order": "none"}, "notes_on_the_results": {"notes": ["In r²SCAN the crystal has no gap, so any laser would be in resonance.", "A separate calculation of its harmonic spectrum, by frozen waves, found no imaginary mode at its own wavevectors."]}, "run_times": {"this_property": ["r²SCAN DFPT Γ-point phonons with their ground state (10 atoms, 800 k-points): 15 min on 16 vCPUs (AMD EPYC)."]}}